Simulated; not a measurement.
{"material": "amorphous Si₅₀N₃₄H₁₆ at 2.310 g/cm³", "family": "covalent amorphous films", "design": {"base": "Si", "second": "H", "second_percent": 16, "third": "N", "third_percent": 34, "fourth": null, "fourth_percent": 0, "packing": 88}, "nominal_atomic_percent": {"H": 16.0, "N": 34.0, "Si": 50.0}, "method": "One cell of this glass, which learned potentials quenched from the melt and DFT then relaxed. One cell's values scatter about the glass's. Springs hindered gas molecules from forming while it was hot, and where there is Si they also hinder any O from bonding to C or H. The density is an input. So fast a quench leaves far more dangling bonds than a real film has, and the composition may really crystallise or unmix. VASP then calculated the cells in r²SCAN+rVV10 at one k-point, without spin. A cell counts as relaxed if no force is over 0.15 eV/Å. A learned potential proposes how the ions follow a strain or a field, and directions in which it slides are pinned. That can leave one cell's modulus a fifth too high. The moduli are Voigt's averages, an upper bound. Neighbours are counted within 0.4 Å of the sum of their covalent radii but not across four-membered rings, and their means are over the atoms other than hydrogen. The mean bond length averages each kind of bond's median, and leaves out bonds to hydrogen. The formation energy is from the elements' crystals and molecules, whose runs had their own cutoff and k-meshes, with no correction. The electrons' responses are plain r²SCAN's. The spectrum is of independent electrons on a finer mesh, with the empty bands raised by HSE06's shift. The index is at 633 nm, from ε∞ in a finite field, with that spectrum's dispersion. A defect's absorption can pull a cell's index below √ε∞.", "check_against_measurements": {"summary": "Against measurements on deposited films, at their measured densities, this method's mean error, and its root-mean-square error in a change, were: Young's modulus 15% high and 31% (9 cases, and 4 with no value); index 31% high and 76% (10 cases, and 7 with no value); dielectric constant κ 4% low and 23% (13 cases, and 1 with no value). Over amorphous materials of all sorts, they were 1% high and 2% for 50 bond lengths, and 1% high and 13% for 53 coordination numbers. The index did no better than predicting no change. No formation energy or thermal conductivity was compared.", "properties": {"Young's modulus": {"bar": "missed, with an error in a change of 31%, against a bar of 22% and 143% for predicting no change", "least_change_taken_as_resolved": "37%"}, "dielectric constant κ": {"bar": "missed, with an error in a change of 23%, against a bar of 15% and 40% for predicting no change", "least_change_taken_as_resolved": "27%"}, "mean bond length": {"bar": "missed, with an error in a change of 2.7% among films, against a bar of 2% and 22% for predicting no change", "least_change_taken_as_resolved": "4%"}, "mean coordination number": {"bar": "missed, with an error in a change of 13% (15% among films), against a bar of 10% and 69% for predicting no change", "least_change_taken_as_resolved": "17%"}}, "failed": {"refractive index": "an error in a change of 76%, against a bar of 3.5% and 18% for predicting no change"}}, "atoms_in_the_cell": {"H": 18, "N": 38, "Si": 56}, "density_g_per_cm3": 2.31, "youngs_modulus_gpa": 127.735, "mean_coordination": 3.511, "mean_bond_length_angstrom": 1.924, "formation_energy_ev_per_atom": -0.526, "pressure_gpa": -2.049, "bulk_modulus_gpa": 80.604, "shear_modulus_gpa": 51.678, "failures": [], "structure_from_the_learned_potential": {"cubic_cell_side_angstrom": 11.513, "positions_angstrom": {"H": [[1.963, 4.885, 7.293], [4.797, 4.232, 10.368], [7.445, 2.87, 11.329], [2.86, 4.049, 10.193], [2.102, 2.833, 7.93], [4.421, 2.153, 9.898], [9.779, 11.296, 1.361], [10.683, 3.226, 2.802], [11.001, 4.555, 8.643], [4.46, 7.75, 2.629], [0.658, 10.678, 1.291], [1.651, 9.215, 11.418], [11.103, 3.862, 10.962], [9.887, 1.967, 0.312], [10.66, 9.446, 1.15], [7.62, 0.72, 1.191], [2.455, 8.653, 2.011], [11.269, 10.641, 3.381]], "N": [[9.482, 4.478, 4.697], [6.833, 1.339, 9.35], [7.039, 4.471, 9.383], [5.729, 7.422, 4.854], [5.841, 2.851, 3.52], [3.966, 1.039, 2.367], [9.258, 2.813, 9.423], [0.429, 8.172, 4.349], [1.914, 6.131, 2.821], [7.891, 2.32, 5.554], [6.814, 4.876, 5.241], [1.57, 4.179, 0.97], [6.917, 6.625, 7.372], [8.732, 4.586, 7.321], [1.552, 7.466, 6.96], [8.432, 7.109, 4.795], [9.01, 6.562, 0.49], [3.541, 8.975, 5.162], [5.019, 11.498, 11.236], [4.838, 5.31, 2.956], [2.433, 7.512, 9.687], [10.555, 8.684, 1.811], [1.083, 1.632, 1.647], [0.014, 3.46, 3.313], [4.193, 8.743, 11.452], [2.86, 3.483, 3.386], [3.252, 5.989, 5.218], [5.185, 6.672, 9.739], [4.287, 3.477, 1.007], [0.53, 6.81, 0.354], [4.23, 7.395, 7.349], [10.52, 6.289, 2.861], [7.71, 5.285, 2.749], [6.22, 5.555, 0.491], [3.436, 6.119, 0.459], [0.547, 5.502, 5.155], [6.998, 7.908, 2.019], [3.011, 9.807, 7.855]], "Si": [[10.024, 9.089, 7.0], [7.891, 5.635, 8.42], [0.935, 0.092, 2.423], [4.291, 2.713, 2.604], [1.879, 1.322, 0.057], [11.148, 4.059, 4.871], [10.504, 2.558, 10.615], [2.783, 8.07, 8.058], [4.714, 5.152, 1.226], [6.993, 6.566, 5.618], [8.897, 8.806, 4.926], [10.725, 9.092, 3.493], [7.388, 9.103, 0.731], [8.351, 11.058, 1.737], [0.513, 6.536, 3.771], [8.046, 11.131, 4.095], [1.812, 5.86, 1.113], [1.826, 5.888, 6.24], [4.168, 7.432, 5.604], [5.077, 0.286, 5.908], [7.599, 2.862, 9.862], [9.06, 5.825, 3.743], [0.643, 8.678, 6.035], [5.673, 7.423, 8.254], [3.203, 5.217, 3.669], [6.582, 1.603, 4.603], [9.969, 3.636, 8.066], [6.296, 9.59, 8.922], [4.525, 10.806, 8.035], [7.492, 6.314, 1.397], [10.145, 10.975, 9.666], [2.803, 3.407, 0.003], [5.531, 9.813, 11.078], [5.153, 0.879, 9.726], [4.596, 10.071, 4.28], [7.795, 11.392, 9.028], [3.72, 0.195, 0.837], [8.216, 4.005, 5.767], [3.849, 7.233, 10.704], [3.016, 0.075, 3.492], [0.461, 0.944, 9.742], [9.406, 11.259, 7.406], [1.396, 3.195, 2.394], [5.733, 8.205, 3.235], [11.044, 2.38, 6.415], [10.393, 8.622, 9.431], [9.232, 1.144, 5.543], [2.496, 10.025, 6.158], [8.564, 7.5, 10.498], [6.316, 4.562, 3.607], [2.784, 0.755, 5.73], [10.49, 7.032, 1.285], [2.985, 9.486, 0.909], [0.942, 7.91, 10.547], [5.86, 5.206, 10.35], [1.385, 1.587, 7.536]]}}, "structure_relaxed_by_dft": {"cubic_cell_side_angstrom": 11.513, "positions_angstrom": {"H": [[2.012, 4.851, 7.321], [4.761, 4.299, 10.369], [7.435, 2.827, 11.33], [2.924, 4.147, 10.165], [2.091, 2.875, 7.918], [4.442, 2.195, 9.789], [9.807, 11.284, 1.372], [10.712, 3.16, 2.786], [11.028, 4.528, 8.616], [4.494, 7.689, 2.652], [0.513, 10.814, 1.39], [1.184, 9.287, 11.24], [11.109, 3.844, 10.984], [9.916, 1.922, 0.316], [10.868, 9.4, 1.219], [7.621, 0.693, 1.184], [2.312, 8.784, 1.984], [11.097, 10.474, 3.622]], "N": [[9.494, 4.435, 4.715], [6.851, 1.326, 9.296], [7.015, 4.462, 9.396], [5.745, 7.404, 4.881], [5.838, 2.843, 3.52], [3.952, 1.067, 2.386], [9.263, 2.811, 9.43], [0.424, 8.1, 4.377], [1.92, 6.121, 2.816], [7.89, 2.279, 5.535], [6.815, 4.833, 5.254], [1.612, 4.215, 0.922], [6.9, 6.605, 7.39], [8.727, 4.568, 7.336], [1.567, 7.44, 6.978], [8.423, 7.039, 4.814], [9.024, 6.537, 0.498], [3.536, 8.974, 5.097], [5.022, 0.015, 11.17], [4.855, 5.306, 2.967], [2.465, 7.605, 9.722], [10.558, 8.652, 1.834], [1.162, 1.701, 1.542], [0.036, 3.467, 3.276], [4.216, 8.809, 0.097], [2.867, 3.515, 3.365], [3.256, 5.998, 5.224], [5.193, 6.751, 9.778], [4.29, 3.506, 1.0], [0.534, 6.821, 0.349], [4.241, 7.423, 7.351], [10.523, 6.248, 2.871], [7.714, 5.26, 2.754], [6.23, 5.573, 0.494], [3.456, 6.174, 0.487], [0.581, 5.447, 5.165], [7.017, 7.894, 2.027], [3.036, 9.824, 7.791]], "Si": [[10.005, 9.032, 6.988], [7.874, 5.609, 8.422], [0.658, 0.322, 2.49], [4.292, 2.733, 2.6], [1.944, 1.331, 0.0], [11.166, 4.017, 4.856], [10.516, 2.537, 10.621], [2.792, 8.087, 8.069], [4.721, 5.177, 1.23], [6.983, 6.516, 5.643], [8.875, 8.731, 4.921], [10.715, 9.018, 3.521], [7.393, 9.1, 0.741], [8.381, 11.037, 1.718], [0.524, 6.493, 3.781], [8.044, 11.073, 4.085], [1.821, 5.892, 1.095], [1.845, 5.859, 6.265], [4.166, 7.448, 5.603], [4.972, 0.242, 5.77], [7.595, 2.847, 9.859], [9.07, 5.775, 3.751], [0.642, 8.627, 6.041], [5.679, 7.457, 8.266], [3.207, 5.225, 3.674], [6.555, 1.577, 4.61], [9.976, 3.617, 8.061], [6.288, 9.609, 8.913], [4.555, 10.81, 7.941], [7.506, 6.293, 1.405], [10.16, 10.962, 9.695], [2.836, 3.441, 11.458], [5.537, 9.838, 11.077], [5.16, 0.901, 9.654], [4.503, 10.033, 4.057], [7.841, 11.389, 8.982], [3.763, 0.225, 0.848], [8.218, 3.963, 5.774], [3.857, 7.336, 10.776], [2.806, 0.167, 3.42], [0.484, 0.92, 9.72], [9.461, 11.217, 7.391], [1.417, 3.233, 2.335], [5.774, 8.168, 3.261], [11.036, 2.36, 6.409], [10.38, 8.606, 9.386], [9.235, 1.099, 5.552], [2.478, 10.003, 6.102], [8.602, 7.46, 10.51], [6.325, 4.54, 3.612], [2.703, 0.743, 5.687], [10.517, 7.007, 1.294], [3.495, 9.545, 1.527], [0.926, 7.985, 10.552], [5.846, 5.251, 10.355], [1.398, 1.61, 7.535]]}}, "run_times": ["melt and quenches on learned NEPs in LAMMPS, and an anneal on PET-MAD-S 1.6, 6 runs (112 atoms): 2,759 to 3,223 s each on 4 vCPUs (Intel Xeon).", "r²SCAN+rVV10 relaxation in VASP, 6 runs (112 atoms): 344 to 1,599 s each on 16 vCPUs (AMD EPYC, Intel Xeon).", "r²SCAN response to a field in VASP, 4 runs (112 atoms): 953 to 2,195 s each on 16 vCPUs (AMD EPYC, Intel Xeon).", "r²SCAN+rVV10 force constants in VASP, 4 runs (112 atoms): 512 to 578 s each on 16 vCPUs (AMD EPYC, Intel Xeon).", "r²SCAN+rVV10 elastic constants in VASP, 6 runs (112 atoms): 909 to 1,390 s each on 16 vCPUs (AMD EPYC, Intel Xeon).", "HSE06 levels in VASP, 4 runs (112 atoms): 105 to 166 s each on 16 vCPUs (AMD EPYC, Intel Xeon).", "r²SCAN optical spectrum in VASP, 4 runs (112 atoms): 416 to 792 s each on 16 vCPUs (AMD EPYC).", "r²SCAN response to a field in VASP (again, by damped steps, as the Born charges had missed their sum rule), 2 runs (112 atoms): 2,310 to 3,801 s each on 16 vCPUs (AMD EPYC, Intel Xeon)."]}